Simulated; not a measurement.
{"formula": "PbCuScSe2S", "space_group": "Cmcm", "property": "refractive index and optical absorption", "method": {"name": "r²SCAN with spin–orbit coupling, by independent particles, with the shift that would give HSE06's gap without the coupling, and without excitons, local fields or phonons", "program": "dft", "known_error": "In our tests it missed 15 measured gaps of compounds of Tl, Pb or Bi by 0.4 eV on average, mostly too low, and eight refractive indices were 4% too high."}, "notes": ["Each transition is smeared by 0.1 eV, which limits how well an onset is placed.", "The remaining notes are on the crystal's structure and ground state.", "r²SCAN puts Cu's and Ag's filled d levels too high, so such a compound's gap is typically 0.6 to 1.1 eV too narrow, and can close.", "With spin–orbit coupling a gap in r²SCAN is usually too narrow, so it needn't be nearer the real one than the gap without."], "structure": {"cell": {"a": 3.913, "b": 13.36, "c": 9.846}, "sites": [["Pb", "4c", 0, 0.2586, 0.25], ["Cu", "4c", 0, 0.5258, 0.25], ["Sc", "4a", 0, 0, 0], ["Se", "8f", 0, 0.3627, 0.5555], ["S", "4c", 0, 0.932, 0.25]], "relaxed_in": "r²SCAN", "starting_structure": "a calculated one from the Open Quantum Materials Database"}, "values": {"refractive_index_at_long_wavelengths": 3.29, "electronic_permittivity": 10.8, "refractive_index_at_589_nm": 4.11, "refractive_index_at_589_nm_by_polarisation": {"along a": 4.13, "along b": 4.02, "along c": 4.18}, "birefringence_at_long_wavelengths": 0.083, "birefringence_at_589_nm": 0.166, "abbe_number": null, "onset_of_direct_absorption_at_1_per_μm_eV": 2.17, "onset_above_band_gap_eV": 0.48, "onset_of_direct_absorption_at_10_per_μm_eV": 2.36, "direct_absorption_at_589_nm_per_μm": 0, "efficiency_of_an_ideal_solar_cell_0.5_μm_thick_by_direct_absorption_percent": 13.8}, "ground_state": {"method": "r²SCAN", "program": "dft", "energy_above_hull_meV_per_atom": 15, "magnetic_order": "none"}, "notes_on_the_results": {"notes": ["Every transition is moved up by 0.74 eV, which without the coupling would make the least direct gap 2.19 eV, as in HSE06. The coupling narrows r²SCAN's least direct gap by 0.02 eV, to 1.43 eV, which the shift makes 2.17 eV. It narrows r²SCAN's band gap by 0.35 eV, and the same change turns the 2.05 eV in HSE06 into 1.70 eV.", "The polarisations' onsets lie close together: their spread, from where one reaches 1 per μm to where all do, is 0.06 eV.", "Up to 9 eV, the mean ε₂, smoothed by 0.1 eV, has a peak of 16 at 3.5 eV.", "The mean index rises by 0.9379 from 656 to 486 nm, for an Abbe number of 3.3, which doesn't count, since the crystal absorbs at or near those wavelengths.", "Sunlight (AM1.5G) offers 22.6 mA/cm² above the band gap of 1.70 eV, of which a film 500 nm thick on a mirror, with no reflection at its front, absorbs 10.9 by direct transitions. With only the radiative loss of a perfect absorber with that gap, a film's efficiency would be 13.8%. With so indirect a gap a real film also absorbs with a phonon's help, as silicon does, and could be far more efficient.", "Without the coupling, by the same functional and shift, absorption would reach 1 per μm at 2.30 eV, which is 0.25 eV above its band gap of 2.05 eV; the spread between polarisations would be 0.29 eV; the index at 589 nm would be 3.69; a film's efficiency would be 14.8%."]}, "run_times": {"this_property": ["r²SCAN single point, 2 runs (12 atoms): 10 s (48 k-points) and 23 s (160 k-points) on 4 vCPUs (Intel Xeon).", "HSE06 single point with band energies (12 atoms, 81 k-points, bands at 9 k-points): 43 s on 16 vCPUs (Intel Xeon).", "r²SCAN+SOC single point with band energies (12 atoms, 48 k-points, with a search for the band edges over many further k-points): 23 s on 16 vCPUs (Intel Xeon).", "r²SCAN+SOC single point with independent-particle optics (12 atoms, 96 k-points, 2,592-point k-mesh for the optics, 282 bands): 15 min on 16 vCPUs (Intel Xeon).", "r²SCAN single point with independent-particle optics (12 atoms, 96 k-points, 2,592-point k-mesh for the optics, 141 bands): 2.3 min on 16 vCPUs (Intel Xeon).", "r²SCAN single point with independent-particle optics (12 atoms, 80 k-points, 40-point k-mesh for the optics, 141 bands, k·p interpolation between the k-points): 69 s on 4 vCPUs (Intel Xeon).", "Together these used 4.9 vCPU-hours."]}}